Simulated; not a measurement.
{"formula": "Cs3NaU2Te6", "space_group": "C2/m", "property": "plasma frequency and Fermi velocity", "method": {"name": "r²SCAN+rVV10", "program": "The DFT code and BoltzTraP2 26.3.1", "known_error": "In our tests on 28 metals, its plasma frequencies missed the measured ones by 13% in the median and were mostly too high, most of all in the magnets Fe and FeSn, at 1.7 and 2.6 times the measured."}, "notes": ["BoltzTraP2 interpolated the bands from 999 irreducible k-points. The sums over the Fermi surface are at 300 K, without spin–orbit coupling. The plasma frequency is Drude's, unscreened. All electrons are taken to have one mean free path λ, which isn't calculated. Correlations that make electrons heavier are left out.", "In reality an actinide's 5f bands are much changed by spin–orbit coupling and by correlation, which are left out, so these figures are only a rough guide wherever those bands reach the Fermi level.", "These are the figures of the magnetic order that is given, and can change much with that order.", "The remaining notes are on the crystal's structure and ground state.", "A partly filled 5f shell has several states in r²SCAN, and a calculation can end in one that is up to 0.1 eV per atom above the lowest, with another gap and another ranking of the magnetic orders. In our tests, r²SCAN's volumes for metals with moments on uranium ran from 4% too small to 7% too large.", "DFT can miss strong correlation in the 5f bands of uranium, so the real states at the Fermi level may be quite different.", "The ground state's two gaps alone don't show whether spin–orbit coupling has inverted the bands.", "r²SCAN+rVV10 can give a metal moments that are too large, or that the real one lacks, and can choose the wrong order."], "caution": "Some of these results are doubtful; see the notes after them.", "structure": {"cell": {"a": 7.939, "b": 13.73, "c": 9.215, "beta": 106.44}, "sites": [["Cs", "2a", 0, 0, 0], ["Cs", "4g", 0, 0.3445, 0], ["Na", "2d", 0, 0.5, 0.5], ["U", "4h", 0, 0.1676, 0.5], ["Te", "4i", 0.21, 0, 0.6883], ["Te", "8j", 0.2426, 0.3222, 0.6952]], "relaxed_in": "r²SCAN+rVV10", "starting_structure": "a calculated one from the Alexandria database"}, "values": {"plasma_frequency_eV": 0.36, "rms_fermi_velocity_1e5_m_per_s": 1.19, "resistivity_times_mean_free_path_1e-16_ohm_m2": 486, "lowest_plasma_frequency_eV": 0.05, "highest_plasma_frequency_eV": 0.5, "resistivity_times_mean_free_path_along_best_axis_1e-16_ohm_m2": 259, "resistivity_times_mean_free_path_along_worst_axis_1e-16_ohm_m2": null, "spin_polarisation_of_current_percent": 100}, "ground_state": {"method": "r²SCAN+rVV10", "program": "dft", "energy_above_hull_meV_per_atom": 0, "magnetic_order": "ferromagnetic"}, "notes_on_the_results": {"notes": ["Those differ slightly, which adds to the error of any difference between the runs, and can by itself fail a check.", "The plasma frequency is 0.50 eV along a, 0.37 along b and 0.05 normal to the ab plane, with a root mean square of 0.36.", "The resistivity times λ is 259 × 10⁻¹⁶ Ω m² along a, 449 along b and 12000 normal to the ab plane, with a harmonic mean of 486. A product of over 999 isn't given as a value, since it is only rough, and the k-mesh's noise can make it far too low.", "The mean plasma frequency is 0.36 eV for the majority spin and 0.00 eV for the minority spin, which add in squares. In these sums the two spins have 0.14 and 0.00 states per eV and atom. With one relaxation time, the current's spin polarisation is 100%, in favour of the majority spin.", "A plasma frequency under 0.2 eV may be mostly the k-mesh's noise.", "In this method it has few carriers, whose number rests on a slight overlap of the bands, so these figures are only rough.", "The remaining notes are on the crystal's structure and ground state.", "The ground state's moments on uranium are the spins alone, without the orbital moments that spin–orbit coupling brings. The real moments on uranium, and their order, may be quite different, and in many such metals they vanish.", "The gap depends on the magnetic order: on the k-points of the final runs in r²SCAN+rVV10, an order with opposed spins at +14.3 meV per U has a gap of about 0.4 eV, where the given order has none.", "The ground state's bands, in r²SCAN+rVV10, touch or overlap only slightly, and that functional can close a real gap."]}, "run_times": {"this_property": ["r²SCAN+rVV10 single point with band energies, 10 runs (12 atoms, 192 k-points, spin-polarised): from 1.8 min (bands at 55 k-points) to 3.1 min (bands at 355 k-points) on 16 vCPUs (Intel Xeon), summing to 25 min.", "r²SCAN+rVV10 single point with band energies, 8 runs (12 atoms, 192 k-points, spin-polarised): from 1.9 min (bands at 55 k-points) to 9.4 min (bands at 500 k-points) on 16 vCPUs, summing to 41 min.", "BoltzTraP2, band interpolation and Boltzmann transport, 4 runs (12 atoms, 4 bands): from 2 s (355 irreducible k-points) to 4 s (999 irreducible k-points) on 4 vCPUs, summing to 12 s.", "Together these used 18 vCPU-hours."]}}